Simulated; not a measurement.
{"formula": "C15H12ClNO2", "space_group": "C2", "property": "Bader charges", "method": {"name": "r²SCAN+rVV10, with Bader's analysis of the density", "program": "our DFT code", "known_error": "In our tests on over 100 crystals, our DFT code's and VASP's mean charges of an element differed by 0.01 e in the median, and by about 0.3 e at most, in perchlorates, where our DFT code's match a calculation with all the electrons."}, "notes": ["Sites are numbered by element in the order of the structure's list, and are given only where an element's atoms differ by 0.05 e or more.", "A Bader charge is not an oxidation state: in a salt it's usually smaller, and in an alloy it also counts how the atoms share the space.", "Our own script averages the atoms' charges, and gives any maximum of the density on a bond between two like atoms of a non-metal or metalloid to those atoms.", "The remaining notes are on the crystal's structure and ground state.", "In a crystal of molecules, the gap in r²SCAN+rVV10 was typically 35 to 45% narrower than by G₀W₀ in our tests."], "structure": {"cell": {"a": 17.938, "b": 4.837, "c": 14.933, "beta": 106.18}, "sites": [["C", "4c", 0, -0.004, 0.2442], ["C", "4c", 0.0415, 0.3102, 0.1372], ["C", "4c", 0.0686, 0.163, 0.2318], ["C", "4c", 0.0865, 0.3282, 0.3975], ["C", "4c", 0.1052, 0.3514, 0.3132], ["C", "4c", 0.121, 0.5, 0.472], ["C", "4c", 0.1609, 0.5494, 0.3083], ["C", "4c", 0.1685, 0.2326, 0.1141], ["C", "4c", 0.1742, 0.7016, 0.4655], ["C", "4c", 0.174, 0.6174, 0.8135], ["C", "4c", 0.1942, 0.7241, 0.3824], ["C", "4c", 0.2034, 0.0311, 0.0726], ["C", "4c", 0.2137, 0.3776, 0.191], ["C", "4c", 0.2081, 0.8197, 0.7719], ["C", "4c", 0.2179, 0.4759, 0.8915], ["H", "4c", 0.0181, 0.8593, 0.3046], ["H", "4c", 0.0233, 0.8671, 0.817], ["H", "4c", 0.0463, 0.1313, 0.7474], ["H", "4c", 0.0447, 0.1767, 0.4059], ["H", "4c", 0.0671, 0.3629, 0.0134], ["H", "4c", 0.1137, 0.0178, 0.2257], ["H", "4c", 0.1127, 0.5713, 0.7866], ["H", "4c", 0.1682, 0.9155, 0.0135], ["H", "4c", 0.1748, 0.9371, 0.7123], ["H", "4c", 0.1999, 0.8368, 0.5238], ["H", "4c", 0.1907, 0.3187, 0.9233], ["H", "4c", 0.2356, 0.8779, 0.3736], ["O", "4c", 0.0241, 0.4125, 0.89], ["O", "4c", 0.18, 0.5947, 0.2262], ["N", "4c", 0.0889, 0.2949, 0.0811], ["Cl", "4c", 0.0974, 0.4581, 0.5765]], "relaxed_in": "r²SCAN+rVV10", "starting_structure": "a measured one from the Crystallography Open Database"}, "values": {"mean_charges_e": {"C": 0.19, "H": 0.1, "O": -1.22, "N": -1.35, "Cl": -0.26}, "charges_of_unlike_sites_e": {"C1": -0.02, "C2": 1.51, "C3": 0.03, "C4": 0.01, "C5": 0.0, "C6": 0.03, "C7": 0.48, "C8": 0.41, "C9": 0.01, "C10": -0.02, "C11": -0.01, "C12": -0.02, "C13": 0.48, "C14": -0.01, "C15": -0.02, "H1": 0.01, "H2": 0.05, "H3": 0.02, "H4": 0.08, "H5": 0.51, "H6": 0.06, "H7": 0.07, "H8": 0.07, "H9": 0.07, "H10": 0.08, "H11": 0.07, "H12": 0.09, "O1": -1.25, "O2": -1.2}, "mean_basin_volumes_Å3": {"C": 9.7, "H": 6.3, "O": 15.6, "N": 14.3, "Cl": 31.5}}, "ground_state": {"method": "r²SCAN+rVV10", "program": "our DFT code", "energy_above_hull_meV_per_atom": 248, "magnetic_order": "none"}, "notes_on_the_results": {"notes": ["The basins leave out 4% of the cell, where the density is under 0.001 electrons per bohr³."]}, "run_times": {"this_property": ["Our DFT code, r²SCAN+rVV10 single point with Bader charges (62 atoms, 80 k-points): 44 s on 16 vCPUs (AMD EPYC)."]}}